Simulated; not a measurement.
{"title": "Later ligand exchange, on hydroxylated α-Al₂O₃(0001), with 15.3 bridging OH per nm²: first MoCl₅ binds at O–H and loses Cl as HCl; then the grafted group loses Cl as HCl to another O–H; and in this step the grafted group loses Cl as HCl to another O–H", "sort": "later ligand exchange", "process": "Steps of this sort occur in a precursor's half-cycle of atomic layer deposition. These molecules and this surface are one of many combinations that were calculated for comparison, and need not be a working process.", "equation": "O–H* + (O)₂MoCl₃* → (O)₃MoCl₂* + HCl", "notation": "A star marks what is bound to the surface. The atoms before a grafted atom count the surface's hydrogens that its ligands have taken, and it may be bonded to more.", "surface": "hydroxylated α-Al₂O₃(0001), with 15.3 bridging OH per nm², carrying the product of O–H* + MoCl₅ → O–MoCl₄* + HCl, and then of O–H* + O–MoCl₄* → (O)₂MoCl₃* + HCl. Its Mo atom is bonded to two O and one OH of the face's own", "molecules": ["MoCl₅, molybdenum pentachloride", "HCl, hydrogen chloride"], "series": [{"series": "on several surfaces: first MoCl₅ binds at X–H and loses Cl as HCl; then the grafted group loses Cl as HCl to another X–H; and in this step the grafted group loses Cl as HCl to another X–H", "what_changes": "the surface", "here": "hydroxylated α-Al₂O₃(0001), with 15.3 bridging OH per nm²"}, {"series": "on hydroxylated α-Al₂O₃(0001), with 15.3 bridging OH per nm²: first MCl₅ binds at O–H and loses Cl as HCl; then the grafted group loses Cl as HCl to another O–H; and in this step the grafted group loses Cl as HCl to another O–H", "what_changes": "the central atom M", "here": "Mo"}, {"series": "on hydroxylated α-Al₂O₃(0001), with 15.3 bridging OH per nm²: MoCl₅ loses one Cl after another, the first as it arrives from the gas", "what_changes": "the number of ligands already lost", "here": 2}], "method": {"slab": "The slab was cut from the bulk crystal, with 4 Al–O₃–Al layers, of which the lowest is held. Each outer Al was replaced by three H. Its back is bare and relaxed. The cell has r²SCAN+rVV10's own lattice constants. For this record DFT relaxed all but the 35 held atoms of the slab's 156 (Al₄₉MoH₁₉O₈₄Cl₃), in a periodic cell of 12.58 by 12.58 Å at 120° (1.37 nm²) that is 22.5 Å high.", "dft": "Plane-wave PAW DFT in our DFT code, with a cutoff of 540 eV (around which the plane waves fade out), the Γ point alone, Gaussian smearing of 0.01 eV and a dipole correction. Each gas is one molecule in a box, at the same cutoff. Structures were converged on r²SCAN+rVV10's own forces, to 0.03 eV/Å unless a doubt says otherwise, by our optimiser, in which a learned potential only chooses the next point. Each energy is then a single point with a search for lower electronic states, magnetic ones included. The values in HSE06-D3(BJ), rev-vdW-DF2 and RPBE are such single points on r²SCAN+rVV10's structures, and not those methods' own minima or saddles. RPBE has no dispersion term, so can put a state that dispersion binds, as it does a large adsorbed molecule, far too high.", "search": "Paths were searched with the potential PET-MAD (PET-MAD-S 1.6, learned from r²SCAN without spin), with D3(BJ) added. From 27 choices of reacting atoms it relaxed 201 poses with the bonds half made, tried to climb from 32 of them to saddles, and drove the bonds from 20 other starts, and found 16 paths, repeats included. The choices were of these sorts: at an OH bonded to two Al and one Mo, with that group's own hydrogen; at an OH bonded to two Al, with that group's own hydrogen; at an OH bonded to two Al and one Mo, with the proton of a neighbour, an OH bonded to two Al; at an OH bonded to two Al, with the proton of a neighbour, an OH bonded to two Al. A second learned potential made 160 further searches for saddles. 2 of the lowest paths were then tried in DFT. The record gives one that runs downhill from the gas if there is one, and otherwise the lowest, preferring those without side reactions. Each saddle has a negative curvature in DFT, and was followed down on both sides. A lower path, or another reaction altogether, may exist.", "zero_point_terms": "They are harmonic, from the vibrations of 13 atoms at and around the reacting bonds, with all the others held. Each is for r²SCAN+rVV10's own states, and needn't suit a method whose value is between others.", "warnings": "The optimiser's points go through the program's interface for dynamics, which can warn of a trajectory's energy whenever the search jumps to an unrelated structure. A real change of electronic state at a given structure shows against its single point, and is then listed as a doubt."}, "known_errors": ["This sort of step missed our check against measurements. Against 4 measured apparent activation energies, of silanes with silica's OH and of water with Al–CH₃, with zero-point terms added, r²SCAN+rVV10 was off by 0.27 eV on average (31% of their mean size), and too low in 2. On the same structures the error was 0.26 eV (30%) in HSE06-D3(BJ), 0.28 eV (33%) in rev-vdW-DF2, 0.48 eV (56%) in RPBE. Of 5 differences over 0.3 eV between those cases, r²SCAN+rVV10 had the right sign in 3, and was off by 0.45 eV (55%) on average. One reference was measured in supercritical CO₂, and one is our slope through two measured rates. No barrier of a metal precursor, or on a nitride, was checked. As a rough test of energies, one molecule's ligand exchanges in r²SCAN+rVV10 released this share of a whole cycle's measured heat, which includes the film's condensation: 72% for Al₂O₃.", "In 97 random steps of this kind, searched with one potential, a second search with twice the tries found a path more than 0.1 eV lower, or one with no barrier, in 16, where barriers averaged 0.9 eV. Three slower ones hadn't ended, and neither search can find a mechanism that wasn't among its routes.", "On our structures, mostly of non-metals, VASP's single points repeated 133 of r²SCAN+rVV10's barriers to 0.008 eV on average (1% of their mean size), and 159 reaction energies to 0.012 eV (1%). A finer k-mesh moved such values by under 0.01 eV on average (under 1%), and by 0.17 eV at most.", "Energies are electronic ones, extrapolated to no smearing, with no zero-point, thermal or entropy terms and no spin–orbit coupling. They hold for this slab and coverage, and the slab's size wasn't varied for this case."], "doubts": ["Some of these results are doubtful; see the notes after them."], "reacting_bonds": {"site_and_mechanism": "at an OH bonded to two Al and one Mo, with the proton of a neighbour, an OH bonded to two Al", "bonds_to_form": ["H143–Cl155"], "bonds_to_break": ["O124–H143"], "pairs_that_the_search_drew_together": ["H152–O124"], "bonds_free_to_break_or_stay": ["Mo153–Cl155", "O131–H152"]}, "outcome": "One saddle was found on the path. The path's largest rise is from the surface before the step to the products apart.", "values": [{"quantity": "barrier", "definition": "The energy of the saddle less that of the surface before the step. The path itself starts 0.56 eV above the latter, and no barrier between those two was calculated.", "eV": {"r²SCAN+rVV10": 0.64, "HSE06-D3(BJ)": 0.61, "rev-vdW-DF2": 0.58, "RPBE": 0.6}, "agreement": "The slab's 3 methods with dispersion span 0.06 eV, or 9% of r²SCAN+rVV10's value.", "zero_point_term_to_add_eV": {"r²SCAN+rVV10": -0.09}}, {"quantity": "reverse barrier", "definition": "The energy of the saddle less that of the path's end.", "eV": {"r²SCAN+rVV10": 0.07, "HSE06-D3(BJ)": 0.11, "rev-vdW-DF2": 0.06, "RPBE": 0.17}, "agreement": "The slab's 3 methods with dispersion span 0.05 eV.", "zero_point_term_to_add_eV": {"r²SCAN+rVV10": 0.02}}, {"quantity": "largest rise", "definition": "Each method's own largest rise from one state to a later one, between the reactants and the products, among the states that it calculated. In r²SCAN+rVV10 it's from the surface before the step to the products apart.", "eV": {"r²SCAN+rVV10": 1.11, "HSE06-D3(BJ)": 1.03, "rev-vdW-DF2": 1.01, "RPBE": 0.6}, "agreement": "The slab's 3 methods with dispersion span 0.10 eV, or 9% of r²SCAN+rVV10's value.", "zero_point_term_to_add_eV": {"r²SCAN+rVV10": -0.17}}, {"quantity": "reaction energy", "definition": "The energy of the products apart less that of the surface before the step. It's negative where the step releases energy. The surface after was relaxed from this path's end, and may not be in its lowest form.", "eV": {"r²SCAN+rVV10": 1.11, "HSE06-D3(BJ)": 1.03, "rev-vdW-DF2": 1.01, "RPBE": 0.48}, "agreement": "The slab's 3 methods with dispersion agree on the sign, and span 0.10 eV, or 9% of r²SCAN+rVV10's value. RPBE, without dispersion, has the same sign as r²SCAN+rVV10.", "zero_point_term_to_add_eV": {"r²SCAN+rVV10": -0.17}}, {"quantity": "reaction energy to the lowest product found", "definition": "The same equation's energy, to the lowest product of a separate search over sites and conformers, which a learned potential proposed and DFT relaxed. No path to that product was calculated. This case's series take this value. Its route or site, before it relaxed: at an OH bonded to two Al and one Mo, with that group's own hydrogen. In it O131 is bonded to Al112, Mo153 and Al103; Mo153 is bonded to O120, O131, O119, Cl155 and Cl156.", "eV": {"r²SCAN+rVV10": 1.03, "HSE06-D3(BJ)": 0.97, "rev-vdW-DF2": 0.92, "RPBE": 0.36}, "agreement": "The slab's 3 methods with dispersion agree on the sign, and span 0.11 eV, or 11% of r²SCAN+rVV10's value. RPBE, without dispersion, has the same sign as r²SCAN+rVV10."}, {"quantity": "reaction energy before anything leaves", "definition": "The energy of the path's end less that of the surface before the step.", "eV": {"r²SCAN+rVV10": 0.58, "HSE06-D3(BJ)": 0.5, "rev-vdW-DF2": 0.52, "RPBE": 0.43}, "agreement": "The slab's 3 methods with dispersion agree on the sign, and span 0.08 eV, or 14% of r²SCAN+rVV10's value. RPBE, without dispersion, has the same sign as r²SCAN+rVV10.", "zero_point_term_to_add_eV": {"r²SCAN+rVV10": -0.11}}, {"quantity": "desorption energy of what leaves", "definition": "The energy of the products apart less that of the path's end. It includes the surface's relaxation afterwards, and no barrier to it was searched for.", "eV": {"r²SCAN+rVV10": 0.53, "HSE06-D3(BJ)": 0.53, "rev-vdW-DF2": 0.49, "RPBE": 0.05}, "agreement": "The slab's 3 methods with dispersion agree on the sign, and span 0.04 eV, or 8% of r²SCAN+rVV10's value. RPBE, without dispersion, has the same sign as r²SCAN+rVV10.", "zero_point_term_to_add_eV": {"r²SCAN+rVV10": -0.06}}], "rate_constants": {"about": "log₁₀ of rates in s⁻¹ over one saddle at one site, by harmonic transition-state theory. Each takes its method's energies, and r²SCAN+rVV10's quantum vibrations of the atoms that the zero-point terms cover, with those under 50 cm⁻¹ raised to that. The spread is that of the methods with dispersion. It isn't the whole error, since tunnelling, other paths, anharmonic motion and the other atoms' entropy are left out. None is given where a barrier is too low for the theory, or from a molecule that the method binds by under 3kT. They haven't been checked against measurements, and aren't rates of growth or etching.", "tables": [{"of": "From the surface before the step over the saddle. The products lie above this saddle, so the whole step can be far slower.", "rates": [{"celsius": 100, "log10_per_second": {"r²SCAN+rVV10": 5.0, "HSE06-D3(BJ)": 5.4, "rev-vdW-DF2": 5.9, "RPBE": 5.7}, "spread_in_decades": 0.9}, {"celsius": 200, "log10_per_second": {"r²SCAN+rVV10": 6.6, "HSE06-D3(BJ)": 6.9, "rev-vdW-DF2": 7.3, "RPBE": 7.1}, "spread_in_decades": 0.7}, {"celsius": 300, "log10_per_second": {"r²SCAN+rVV10": 7.6, "HSE06-D3(BJ)": 7.8, "rev-vdW-DF2": 8.2, "RPBE": 8.0}, "spread_in_decades": 0.6}, {"celsius": 400, "log10_per_second": {"r²SCAN+rVV10": 8.3, "HSE06-D3(BJ)": 8.5, "rev-vdW-DF2": 8.8, "RPBE": 8.7}, "spread_in_decades": 0.5}]}, {"of": "Backwards from the path's end over the saddle. The molecule can desorb instead, so this doesn't rank gases by how readily they react.", "rates": [{"celsius": 100, "log10_per_second": {"r²SCAN+rVV10": 10.5, "HSE06-D3(BJ)": 9.9, "rev-vdW-DF2": 10.5, "RPBE": null}, "spread_in_decades": 0.6}, {"celsius": 200, "log10_per_second": {"r²SCAN+rVV10": 10.7, "HSE06-D3(BJ)": 10.2, "rev-vdW-DF2": 10.8, "RPBE": null}, "spread_in_decades": 0.6}, {"celsius": 300, "log10_per_second": {"r²SCAN+rVV10": 10.9, "HSE06-D3(BJ)": 10.5, "rev-vdW-DF2": 10.9, "RPBE": null}, "spread_in_decades": 0.4}, {"celsius": 400, "log10_per_second": {"r²SCAN+rVV10": 11.0, "HSE06-D3(BJ)": 10.6, "rev-vdW-DF2": 11.0, "RPBE": null}, "spread_in_decades": 0.4}]}]}, "notes": ["HSE06-D3(BJ)'s values are less sure, since the program warned of the saddle, the path's end and the surface after the step (dispersion reference change)."], "states": {"about": "All of these are r²SCAN+rVV10's, unless a key names another method. An atom's number is its place in the cell, and a bonded neighbour is any atom within about 1.3 times the sum of the covalent radii, which at a saddle can be a mere contact. Energies count from the surface before the step, with any arriving gas far away. An imaginary wavenumber is from DFT's curvature along a direction that the optimiser's model gave, so its size is a lower limit. Stiff vibrations are the harmonic ones above 1300 cm⁻¹, of the atoms around the reacting bonds alone. Atoms' moments are Hirshfeld's. A slab's gap and edges are those of the whole thin slab at its k-points, surface states and underside included, so they aren't the material's own. Where a molecule has no bound empty level, its LUMO is a state of its box. The dipole is the whole cell's, and is positive where its positive end is on top.", "in_order": [{"state": "the surface before the step", "is": "a minimum", "energy_eV": 0.0, "lengths_Å": {"H143–Cl155": 4.46, "O124–H143": 0.96, "H152–O124": 2.24, "Mo153–Cl155": 2.43, "O131–H152": 0.97}, "stiff_vibrations_per_cm": [3706, 3799], "bonded_neighbours_Å": {"O124": "H143 0.96, Al110 1.85, Al103 1.94", "O131": "H152 0.97, Al112 1.89, Al103 2.07, Mo153 2.22", "H143": "O124 0.96", "H152": "O131 0.97", "Mo153": "O120 1.80, O119 1.89, O131 2.22, Cl154 2.29, Cl155 2.43, Cl156 2.47", "Cl155": "Mo153 2.43"}, "bader_charges_e": {"O124": -1.44, "O131": -1.39, "H143": 0.57, "H152": 0.6, "Mo153": 2.41, "Cl155": -0.6}, "moments_muB": {"cell": 1.0, "Mo153": 0.81}, "gap_eV": {"r²SCAN+rVV10": 0.99, "HSE06-D3(BJ)": 2.28}, "band_edges_from_the_vacuum_eV": {"r²SCAN+rVV10": {"highest_filled": -5.66, "lowest_empty": -4.67}, "HSE06-D3(BJ)": {"highest_filled": -6.61, "lowest_empty": -4.32}}, "dipole_e_Å": -0.44}, {"state": "the path's start", "is": "a minimum", "energy_eV": 0.56, "lengths_Å": {"H143–Cl155": 2.23, "O124–H143": 0.99, "H152–O124": 1.01, "Mo153–Cl155": 2.64, "O131–H152": 2.4}}, {"state": "the saddle", "is": "a saddle", "energy_eV": 0.64, "lengths_Å": {"H143–Cl155": 1.72, "O124–H143": 1.1, "H152–O124": 0.99, "Mo153–Cl155": 3.38, "O131–H152": 2.44}, "angles_deg": {"O124–H143–Cl155": 172, "Mo153–Cl155–H143": 87}, "imaginary_wavenumber_per_cm": 45, "stiff_vibrations_per_cm": [1544, 1689, 3202], "bonded_neighbours_Å": {"O124": "H152 0.99, H143 1.10, Al110 1.95, Al103 2.08", "O131": "Al112 1.83, Al103 1.96, Mo153 1.90", "H143": "O124 1.10", "H152": "O124 0.99", "Mo153": "O119 1.80, O131 1.90, O120 1.92, Cl156 2.31, Cl154 2.41", "Cl155": "none"}, "bader_charges_e": {"O124": -1.4, "O131": -1.38, "H143": 0.59, "H152": 0.64, "Mo153": 2.44, "Cl155": -0.69}, "moments_muB": {"cell": 1.0, "Mo153": 0.8}, "gap_eV": {"r²SCAN+rVV10": 0.76, "HSE06-D3(BJ)": 2.09}, "dipole_e_Å": -0.71}, {"state": "the path's end", "is": "a minimum", "energy_eV": 0.58, "lengths_Å": {"H143–Cl155": 1.37, "O124–H143": 1.5, "H152–O124": 0.97, "Mo153–Cl155": 4.1, "O131–H152": 2.48}, "stiff_vibrations_per_cm": [1812, 3543], "bonded_neighbours_Å": {"O124": "H152 0.97, Al110 1.86, Al103 1.96", "O131": "Al112 1.85, Al103 1.96, Mo153 1.90", "H143": "Cl155 1.37", "H152": "O124 0.97", "Mo153": "O119 1.77, O131 1.90, O120 1.91, Cl156 2.33, Cl154 2.40", "Cl155": "H143 1.37"}, "bader_charges_e": {"O124": -1.44, "O131": -1.37, "H143": 0.45, "H152": 0.61, "Mo153": 2.44, "Cl155": -0.52}, "moments_muB": {"cell": 1.0, "Mo153": 0.78}, "gap_eV": {"r²SCAN+rVV10": 0.89, "HSE06-D3(BJ)": 2.25}, "dipole_e_Å": -0.54}, {"state": "the surface after the step", "is": "a minimum", "lengths_Å": {"H152–O124": 0.96, "O131–H152": 2.48}, "stiff_vibrations_per_cm": [3756], "bonded_neighbours_Å": {"O124": "H152 0.96, Al110 1.82, Al103 1.89", "O131": "Al112 1.85, Al103 1.97, Mo153 1.89", "H152": "O124 0.96", "Mo153": "O119 1.77, O131 1.89, O120 1.90, Cl156 2.34, Cl154 2.41"}, "bader_charges_e": {"O124": -1.48, "O131": -1.35, "H152": 0.6, "Mo153": 2.43}, "moments_muB": {"cell": 1.0, "Mo153": 0.78}, "gap_eV": {"r²SCAN+rVV10": 0.91, "HSE06-D3(BJ)": 2.28}, "band_edges_from_the_vacuum_eV": {"r²SCAN+rVV10": {"highest_filled": -5.03, "lowest_empty": -4.13}, "HSE06-D3(BJ)": {"highest_filled": -6.01, "lowest_empty": -3.73}}, "dipole_e_Å": -0.24}, {"state": "the leaving gas", "is": "a molecule of HCl", "lengths_Å": {"H143–Cl155": 1.28}, "stiff_vibrations_per_cm": [2972], "bonded_neighbours_Å": {"H143": "Cl155 1.28", "Cl155": "H143 1.28"}, "bader_charges_e": {"H143": 0.29, "Cl155": -0.29}, "homo_lumo_gap_eV": {"r²SCAN+rVV10": 7.77, "HSE06-D3(BJ)": 8.29}}]}, "structures": {"about": "Positions in Å of the reacting groups and the atoms that hold them, with the vacuum along +z. The slab is periodic in its plane, so two bonded atoms may be printed a cell apart. The minima and saddles are r²SCAN+rVV10's.", "the path's start": "Al103 5.47 8.38 11.29; Al110 2.67 7.79 11.71; Al112 7.20 6.26 11.69; O119 9.51 8.29 12.63; O120 7.78 10.37 12.57; O124 4.31 7.32 12.80; O131 6.85 7.83 12.54; H143 4.60 7.81 13.62; H152 4.88 6.49 12.79; Mo153 8.08 8.82 13.67; Cl154 8.48 6.95 15.19; Cl155 5.86 8.92 15.09; Cl156 8.87 10.21 15.35", "the saddle": "Al103 5.44 8.38 11.32; Al110 2.68 7.79 11.72; Al112 7.19 6.26 11.70; O119 9.56 8.31 12.66; O120 7.79 10.36 12.53; O124 4.29 7.36 12.72; O131 6.84 7.83 12.57; H143 4.52 7.81 13.70; H152 4.80 6.51 12.73; Mo153 8.10 8.80 13.61; Cl154 8.30 7.02 15.21; Cl155 5.10 8.57 15.13; Cl156 8.35 10.24 15.40", "the path's end": "Al103 5.40 8.37 11.37; Al110 2.70 7.78 11.72; Al112 7.18 6.26 11.71; O119 9.62 8.32 12.70; O120 7.80 10.36 12.54; O124 4.27 7.41 12.65; O131 6.83 7.84 12.60; H143 4.33 7.93 14.06; H152 4.71 6.55 12.72; Mo153 8.15 8.80 13.57; Cl154 8.06 7.07 15.22; Cl155 4.45 8.49 15.31; Cl156 8.17 10.24 15.39"}, "notes_on_the_results": {"doubts": ["The path's start lies 0.56 eV above the surface before the step. No path up to it was converged, so a higher saddle may lie there.", "The program warned of the lowest product in HSE06-D3(BJ) (dispersion reference change).", "The path starts where O131–H152 parted already. No path up to there was converged, so a higher saddle may come first."]}, "run_times": ["search for the lowest product with the learned potential PET-MAD and D3(BJ), 3 runs (156 to 160 atoms): 370 to 897 s each on 16 vCPUs (AMD EPYC).", "first guesses at the step's saddles with the learned potential PET-MAD and D3(BJ), 3 runs (156 to 160 atoms): 300 to 711 s each on 16 vCPUs (AMD EPYC, Intel Xeon).", "relaxations with a learned potential, and not DFT, 3 runs (154 to 158 atoms): 9 to 53 s each on one shared H100.", "checks of the proposed structures with the learned potential PET-MAD and D3(BJ), 4 runs (156 to 160 atoms): 31 to 222 s each on 8 vCPUs (AMD EPYC).", "r²SCAN+rVV10 relaxation in our DFT code, with the learned potential PET-MAD choosing the steps, 15 runs (154 to 158 atoms): 35 to 582 s each on 16 vCPUs (AMD EPYC, Intel Xeon).", "r²SCAN+rVV10 single point in our DFT code, with a search for lower electronic states, 18 runs (154 to 158 atoms): 46 to 196 s each on 16 vCPUs (AMD EPYC, Intel Xeon, Intel Xeon 6975P-C).", "r²SCAN+rVV10 relaxation of a molecule in our DFT code, with the learned potential PET-MAD choosing the steps, 2 runs (2 to 6 atoms): 17 to 64 s each on 8 vCPUs (AMD EPYC).", "r²SCAN+rVV10 single point of a molecule in our DFT code, with a search for lower electronic states, 2 runs (2 to 6 atoms): 16 to 55 s each on 8 vCPUs (AMD EPYC).", "relaxations with the learned potential PET-MAD and D3(BJ), 3 runs (154 to 158 atoms): 99 to 290 s each on 16 vCPUs (AMD EPYC, Intel Xeon).", "search for the step's paths with the learned potential PET-MAD and D3(BJ) (156 atoms): 5,099 s on 16 vCPUs (AMD EPYC).", "searches for saddles and their ends with a learned potential, and not DFT, 3 runs (156 atoms): 12 to 174 s each on one shared H100.", "turning groups about their bonds, with no energies: 3 s on 4 vCPUs (AMD EPYC).", "r²SCAN+rVV10 search for saddles and their ends in our DFT code, with the learned potential PET-MAD choosing the steps (156 atoms): 3,003 s on 16 vCPUs (Intel Xeon).", "rev-vdW-DF2 single point in our DFT code, with a search for lower electronic states, 2 runs (154 to 156 atoms): 84 to 96 s each on 16 vCPUs (AMD EPYC).", "RPBE single point in our DFT code, with a search for lower electronic states, 2 runs (154 to 156 atoms): 64 to 130 s each on 16 vCPUs (Intel Xeon, Intel Xeon 6975P-C).", "HSE06-D3(BJ) single point in our DFT code, with a search for lower electronic states, 2 runs (154 to 156 atoms): 17 to 24 s each on one H100.", "rev-vdW-DF2 single point of a molecule in our DFT code, with a search for lower electronic states (2 atoms): 23 s on 8 vCPUs (Intel Xeon).", "RPBE single point of a molecule in our DFT code, with a search for lower electronic states (2 atoms): 12 s on 8 vCPUs (Intel Xeon).", "HSE06-D3(BJ) single point of a molecule in our DFT code, with a search for lower electronic states (2 atoms): 23 s on 8 vCPUs (Intel Xeon).", "rev-vdW-DF2 single points on 3 structures in our DFT code, with a search for lower electronic states (156 atoms): 226 s on 16 vCPUs (AMD EPYC).", "RPBE single points on 3 structures in our DFT code, with a search for lower electronic states (156 atoms): 387 s on 16 vCPUs (Intel Xeon).", "HSE06-D3(BJ) single points on 3 structures in our DFT code, with a search for lower electronic states (156 atoms): 55 s on one H100.", "r²SCAN+rVV10 force constants by finite differences in our DFT code, 4 runs (154 to 156 atoms): 1,065 to 3,208 s each on 16 vCPUs (AMD EPYC, Intel Xeon).", "r²SCAN+rVV10 force constants by finite differences in our DFT code (2 atoms): 33 s on 8 vCPUs (AMD EPYC 9755)."]}